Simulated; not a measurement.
{"formula": "YbRu2Ge2", "space_group": "I4/mmm", "property": "core-level shift in X-ray photoemission", "of": {"line": "Ru 3d", "reference": "ruthenium, in space group 194"}, "method": {"name": "r²SCAN without spin–orbit coupling, with a core electron lifted to the Fermi level on one atom in a supercell of 30 atoms, and the valence electrons relaxed (ΔSCF). Our own script subtracts the reference crystal's result", "program": "VASP 6.6.1", "known_error": "Our only tests on magnets were ten lines of Fe, Co, Ni, NiO, Co₃Sn₂S₂, CuBi₂O₄ and VN (to which r²SCAN gives moments), of which divalent Cu's lay 1.5 eV below the measured one, and the others from 0.7 below to 0.4 above, while in ionic oxides without moments most lines were about 1 eV too high."}, "notes": ["A positive shift is a higher binding energy than the reference's. The initial-state part is from the level's depth in the ground state, and the screening part is positive where the hole is screened less well than in the reference. Satellites, vibrations and surfaces are left out.", "The level's depth is from the crystal's own cell, and the screening part from two runs of the supercell with the same settings, with the hole and without. There the hole's atom is a species of its own, and the others may have softer PAW files.", "The reference was calculated at its measured structure.", "The remaining notes are on the crystal's structure and ground state.", "r²SCAN binds trivalent Yb too weakly, by about 0.6 eV for each Yb atom beyond its usual error, and divalent YbCl₂ by 0.4, in our tests against measurement. It also puts Yb's filled 4f levels too high, which narrows the gap of a compound of divalent Yb or closes it."], "caution": "The crystal's structure or ground state is in some doubt; see the notes after the results.", "values": {"binding_energy_from_the_fermi_level_eV": 279.02, "binding_energy_shift_eV": -0.98, "initial_state_part_eV": -1.15, "screening_part_eV": 0.17, "counted_from": "the Fermi level", "reference_counted_from": "the Fermi level"}, "structure": {"cell": {"a": 4.237, "c": 9.861}, "sites": [["Yb", "2a", 0, 0, 0], ["Ru", "4d", 0, 0.5, 0.25], ["Ge", "4e", 0, 0, 0.3685]], "relaxed_in": "r²SCAN", "starting_structure": "a calculated one from the Materials Project"}, "ground_state": {"method": "r²SCAN", "program": "our DFT code", "energy_above_hull_meV_per_atom": 0, "magnetic_order": "antiferromagnetic"}, "notes_on_the_results": {"notes": ["The spins were started in the crystal's antiferromagnetic order. The reference, ruthenium, is calculated with no moments allowed, so any shift includes what the moments themselves do.", "The f states of Yb are treated as ordinary bands, without spin–orbit coupling or a correction for their correlation. If they lie at the Fermi level, both the hole's screening and the energy, which is counted from there, are less sure than usual. This treatment puts Yb's 4f level so high that some semiconductors with Yb come out as metals. For the hole's screening alone, Yb is taken as divalent, with its 4f electrons held in the core.", "The remaining notes are on the crystal's structure and ground state.", "DFT often gives a metal weak moments that the real one lacks, so this one's may not be real.", "Spin–orbit coupling takes the ground state's density of states at the Fermi level from 1.13 to 1.65 per eV per atom. So large a change may come from a sharp peak, and is then unreliable.", "Spin–orbit coupling takes the ground state's largest spin moment from 0.30 to 0.20 μB."]}, "run_times": {"this_property": ["VASP, r²SCAN ground state with its core levels, 2 runs: 35 s (2 atoms, 9,216 k-points) and 2.1 h (10 atoms, 540 k-points, spin-polarised) on 16 vCPUs.", "VASP, r²SCAN ΔSCF core-level binding energy from a ground state and a core-hole run, 2 runs: 7.2 min (36 atoms, 4×4×4 k-mesh) and 9.9 min (30 atoms, 45 k-points, spin-polarised) on 16 vCPUs.", "Together these used 38 vCPU-hours.", "Its runs, timed or not, include those on its reference."]}}